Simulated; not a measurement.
{"formula": "PbS", "space_group": "Pnma", "property": "relaxed structure and formation energy", "method": {"name": "r²SCAN+rVV10", "program": "dft", "known_error": "On layered crystals in our tests, it missed measured formation enthalpies by 0.08 eV per atom and volumes by 1.9% on average. Its competing phases and elements may have used one too. Put on one zero, their energies agreed within 0.13 meV per atom in nine of ten, but about one magnetic run in fifty ended in another state."}, "notes": ["DFT took every step of the relaxation. No distortion of lower symmetry was looked for, except any that an order of spins or orbitals brings, so the crystal may be unstable against one.", "The values with spin–orbit coupling rest on a further run, with no atom moved. All the others leave it out. In our tests on four compounds of Pb, formation energies lay 0.12 eV per atom below measured enthalpies on average without the coupling, and 0.03 below with it.", "The hull is built from a list of measured and predicted phases of these elements, in the same method. Most of those were relaxed by a learned potential and then loosely by DFT, which in a few left the potential's cell as it was.", "Without spin–orbit coupling, which lowers free atoms of Tl, Pb, Bi and Po, the cohesive energy is too high.", "The formation energy is relative to fcc Pb and orthorhombic S₈.", "Without spin–orbit coupling, the gap in r²SCAN+rVV10 of a compound of Pb, Bi or Po can be far wider than the real one, as it is in PbTe and Bi₂Te₃.", "With spin–orbit coupling a gap in r²SCAN+rVV10 is usually too narrow, so it needn't be nearer the real one than the gap without."], "caution": "Some of these results are doubtful; see the notes after them.", "structure": {"cell": {"a": 11.773, "b": 4.202, "c": 4.236}, "sites": [["Pb", "4c", 0.1254, 0.25, 0.137], ["S", "4c", 0.3566, 0.25, 0.0793]], "relaxed_in": "r²SCAN+rVV10", "before_relaxation": {"source": "a calculated one from the Materials Project", "space_group": "Pnma", "cell": {"a": 12.028, "b": 4.225, "c": 4.275}, "sites": [["Pb", "4c", 0.1287, 0.25, 0.1649], ["S", "4c", 0.3564, 0.25, 0.1079]]}}, "values": {"formation_energy_eV_per_atom": -0.657, "energy_above_hull_meV_per_atom": 14, "cohesive_energy_eV_per_atom": 3.75, "band_gap_eV": 1.43, "gap_is_direct": false, "least_direct_gap_eV": 1.47, "density_g_per_cm3": 7.58, "volume_Å3_per_atom": 26.2, "magnetic_order": "none", "formation_energy_with_spin_orbit_eV_per_atom": -0.549, "band_gap_with_spin_orbit_eV": 1.04, "least_direct_gap_with_spin_orbit_eV": 1.04, "dimensions_of_bonding": 2, "is_polar": false, "nearest_neighbours_Å": {"Pb–S": 2.73}, "neighbours": {"Pb": "6 S (3 at 2.73 to 2.82 and 3 at 3.17 to 3.38 Å)", "S": "6 Pb (3 at 2.73 to 2.82 and 3 at 3.17 to 3.38 Å)"}, "shortest_distances_of_other_pairs_Å": {"Pb–Pb": 3.8}, "lowest_mixture_of_other_formulas": [{"formula": "PbS2", "space_group": "I4/mcm", "share_of_atoms": 0.75, "formation_energy_eV_per_atom": -0.421, "structure_is_from": "the Materials Project"}, {"formula": "Pb", "share_of_atoms": 0.25}], "energy_above_that_mixture_meV_per_atom": -341, "lower_form_from_a_second_start": {"space_group": "Fm-3m", "cell": {"a": 5.942}, "sites": [["Pb", "4a", 0, 0, 0], ["S", "4b", 0.5, 0.5, 0.5]]}}, "measured": ["Measured on PbS (cubic, Fm-3m): band gap 0.41 eV (298 K).", "Measured on PbS (phase not stated): band gap 0.4 eV (195 K).", "Measured on PbS (Fm-3m): cohesive energy 574.2 kJ/mol (298.15 K, atomisation enthalpy at 298 K).", "Measured on PbS (Fm-3m): cohesive energy 574.2 kJ/mol (298 K).", "Measured on PbS (galena, Fm-3m): density 7.6 g/cm³.", "Measured on PbS (Fm-3m): density 7.597 g/cm³.", "Measured on PbS (Fm-3m): density 7.5 g/cm³ (300 K).", "Measured on PbS (galena, Fm-3m): formation enthalpy -98.3 kJ/mol, or -0.509 eV/atom (298.15 K).", "Measured on PbS (Fm-3m): formation enthalpy -100.4 kJ/mol, or -0.5203 eV/atom (298 K).", "Measured on PbS (Fm-3m): formation enthalpy -100.4 kJ/mol (298 K).", "Measured on PbS (rocksalt, Fm-3m): smallest direct gap 0.41 eV (300 K).", "Measured on PbS (rocksalt, Fm-3m): smallest direct gap 0.41 eV (300 K, direct).", "Measured on PbS (Fm-3m): volume 25.91 Å³/atom (150 K, diffraction).", "Measured on PbS (Fm-3m): volume 25.86 Å³/atom (120 K, diffraction).", "Measured on PbS (Fm-3m): volume 26.06 Å³/atom (250 K, diffraction)."], "notes_on_the_results": {"notes": ["Through its 6 S, Pb shares edges with 12 Pb, and corners with 6 Pb (Pb–S–Pb 154 to 170°).", "The strongest bonds, judged by their lengths, form layers, and the shortest contact between those is Pb–S at 3.38 Å.", "Started from a learned potential's guess instead, DFT relaxes the crystal into another form, with space group Fm-3m and 26.22 Å³ per atom, which is 14 meV per atom lower.", "Neighbours in that form: Pb has 6 S at 2.97 Å [PbS₆ octahedron]. S has 6 Pb at 2.97 Å.", "The other values and the later notes are of the crystal, and not of that form.", "The crystal lies 14 meV per atom above another structure of this formula, a measured one (COD 9013402) in space group Fm-3m. That structure has a formation energy of −0.671 eV per atom and 26.2 Å³ per atom, and is listed with 2 atoms in its primitive cell. On its own mesh of k-points, that structure's gap is 0.9 eV in r²SCAN+rVV10 (a full calculation, which looks between those k-points, may find it up to 1 eV narrower, or closed).", "No moments survive from a start with parallel spins.", "The band gap is indirect, from a point near k = (0, 0, 0.4) to a point near k = (0, 0.39, 0). The least direct gap lies at a point near k = (0, 0, 0.41). Here k is in the reciprocal axes of the conventional cell."]}, "run_times": {"relaxation_and_ground_state": ["r²SCAN+rVV10 single point, 3 runs (8 atoms): from 4 s (32 k-points) to 12 s (50 k-points, spin-polarised) on 4 vCPUs (AMD EPYC), summing to 28 s.", "r²SCAN+rVV10 relaxation, 4 runs (8 atoms): from 9 s (32 k-points, 5 steps) to 15 s (50 k-points, 7 steps) on 4 vCPUs (AMD EPYC), summing to 48 s.", "r²SCAN+rVV10 relaxation, 2 runs (8 atoms, 196 k-points): 6 s (4 steps) and 13 s (8 steps) on 16 vCPUs (AMD EPYC).", "r²SCAN+rVV10 single point with band energies (8 atoms, 50 k-points, bands at 91 k-points): 7 s on 16 vCPUs (AMD EPYC).", "r²SCAN+rVV10 single point with band energies (8 atoms, 50 k-points, bands at 20 k-points): 6 s on 4 vCPUs (AMD EPYC).", "r²SCAN+rVV10+SOC single point with band energies, 2 runs (8 atoms, 32 k-points): 7 s (with a search for the band edges over many further k-points) and 8 s (bands at 14 k-points) on 16 vCPUs.", "Together these used 16 vCPU-minutes."]}}